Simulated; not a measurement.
{"formula": "Y5AgZn4", "space_group": "P4/mmm", "property": "orbital make-up of the electronic states", "method": {"name": "r²SCAN, with Löwdin's projections of the states", "program": "our DFT code", "known_error": "In our tests on 61 crystals, our DFT code and VASP agreed within 0.05 eV on a centre and 1 point on a share nine times in ten, but another choice of orbitals often changes a share by 10 to 60% of itself, and typically moves a centre by 0.1 eV, or by 0.3 for an early metal's d and 0.7 for a metal's p."}, "notes": ["Our DFT code projects the states on free atoms' orbitals, made orthogonal by Löwdin's method, and our own script averages over energy, so counts and shares are approximate.", "A shell's centre is the mean energy of the middle 80% of its filled states, over all its element's atoms, and its marks are the means around their 10% and 90% points. Its count includes its share of the bonds, so a formally empty shell has one too.", "In our tests against measurement (in arXiv:1505.05245 and arXiv:2007.11150), r²SCAN put the d states of Zn and Cd 1.6 to 3.2 eV too high.", "Energies are from the Fermi level, and states are counted down to −12 eV, or −17 for Y 4d and Zn 3d. A shell may have gaps between its marks, so its centre is a mean and needn't be a level. Weight in a distant band can pull a mark far out, and the centre too.", "Densities of states are of both spins, and are converged to about 5%, except beside narrow peaks and in dips. Those at the Fermi level are averaged over about 0.1 eV, so beside a steep edge they take in its tail.", "The rest of the states lies in shells that aren't named, such as most elements' outer s, or in no orbital, as between the atoms. Most metals' empty p shells aren't projected on, so their neighbours' counts and shares take in part of that weight.", "The d shell of Y is wide enough to take in part of the neighbours' states, so its weight in the filled states and at the Fermi level can be too high."], "values": {"filled_shells": {"Y 4d": {"electrons_per_atom": 2.4, "centre_eV": -1.76, "lower_mark_eV": -4.8, "upper_mark_eV": -0.2}, "Ag 4d": {"electrons_per_atom": 9.7, "centre_eV": -5.28, "lower_mark_eV": -5.6, "upper_mark_eV": -4.8}, "Zn 3d": {"electrons_per_atom": 9.9, "centre_eV": -7.19, "lower_mark_eV": -7.3, "upper_mark_eV": -7.1}}, "states_at_the_fermi_level_per_eV_per_atom": 0.87, "mean_states_per_eV_per_atom_in_ranges_from_the_fermi_level": {"−1.5 to 0 eV": 0.66, "−0.3 to 0 eV": 0.72, "0 to 0.3 eV": 0.84, "0 to 1.5 eV": 0.7}, "shares_at_the_fermi_level_percent": {"Y 4d": 74, "Zn 3d": 1, "Ag 4d": 1, "the rest": 25}, "states_at_the_fermi_level_per_eV_per_atom_of_its_element": {"Y 4d": 1.29, "Ag 4d": 0.049, "Zn 3d": 0.022}}, "structure": {"cell": {"a": 3.572, "c": 17.92}, "sites": [["Y", "1a", 0, 0, 0], ["Y", "2g", 0, 0, 0.1986], ["Y", "2g", 0, 0, 0.3963], ["Ag", "1d", 0.5, 0.5, 0.5], ["Zn", "2h", 0.5, 0.5, 0.1002], ["Zn", "2h", 0.5, 0.5, 0.2967]], "relaxed_in": "r²SCAN", "starting_structure": "a calculated one from the Alexandria database"}, "ground_state": {"method": "r²SCAN", "program": "our DFT code", "energy_above_hull_meV_per_atom": 0, "magnetic_order": "none"}, "notes_on_the_results": {"notes": ["Within 1.5 eV of the Fermi level the density of states, per eV and atom and averaged over about 0.1 eV, is highest (1.29) at the upper end of that range. Within 1.5 eV of the Fermi level it is lowest (0.21) at +0.95 eV."]}, "run_times": {"this_property": ["Our DFT code, r²SCAN single point with density of states (10 atoms, 300 k-points, 1,296-point k-mesh for the density of states): 20 s on 16 vCPUs (AMD EPYC)."]}}